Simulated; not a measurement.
{"formula": "Ti4NbNi", "space_group": "P4/mmm", "property": "magnetic moments under pressure", "method": {"name": "r²SCAN, from cells of slightly less and more volume with the shape and atoms relaxed, at 0 K", "program": "dft", "known_error": "In our tests of r²SCAN on three strongly magnetic metals, the net moment's fall with pressure was within 12% of the measured one in two of them, but three times too small in YFe₂, and in 29 crystals whose d ln m/d ln V was 1 or more, another meta-GGA found no magnetic order in half, and typically differed by a factor of two in the rest."}, "caution": "The crystal's structure or ground state is in some doubt; see the notes after the results.", "structure": {"cell": {"a": 2.947, "c": 11.092}, "sites": [["Ti", "2g", 0, 0, 0.3599], ["Ti", "2h", 0.5, 0.5, 0.1904], ["Nb", "1a", 0, 0, 0], ["Ni", "1d", 0.5, 0.5, 0.5]], "relaxed_in": "r²SCAN", "starting_structure": "a calculated one from the Alexandria database"}, "values": {"log_moment_slope_with_log_volume": 4.23, "hydrostatic_bulk_modulus_GPa": 136}, "ground_state": {"method": "r²SCAN", "program": "dft", "energy_above_hull_meV_per_atom": 63, "magnetic_order": "antiferromagnetic", "kind_of_order_is_decided_in_this_method": false}, "notes_on_the_results": {"notes": ["With 2% less and more volume (steps of 0.02 in ln V), and the shape and atoms relaxed, in the same magnetic order, the pressure changes by +2.83 and −2.63 GPa, which is a bulk modulus of 136 GPa. Each 1% of volume changes a by 0.19% and c by 0.62%.", "The integral of the spin density's size, which is 0.11 μB per atom, changes by −9.32% when squeezed and by +7.59% when stretched, so d ln m/d ln V is 4.23.", "The remaining notes are on the crystal's structure and ground state.", "The magnetic order is undecided, since the lowest states are too close to rank with confidence. DFT often gives a metal weak moments that the real one lacks, so this one's may not be real."]}, "run_times": {"this_property": ["r²SCAN relaxation in a fixed cell, 7 runs (12 atoms, 576 k-points, spin-polarised): from 17 s (1 step) to 1.7 min (4 steps) on 16 vCPUs, summing to 5.8 min."]}}